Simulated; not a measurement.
{"formula": "Ba7SnBi2O2", "space_group": "I4/mmm", "property": "infrared spectrum", "method": {"name": "r²SCAN+rVV10, from the harmonic vibrations at Γ and the Born charges, with the response to a field in r²SCAN", "program": "dft", "known_error": "In our tests of r²SCAN on 200 measured infrared and Raman lines of 41 crystals, half of the frequencies were within 1.6% and nine in ten within 7%, soft ones worst, but no intensity was compared with a measurement."}, "notes": ["By symmetry, the optical modes are 4A1g + B1g + 5Eg, seen in Raman spectra alone; 5A2u + 6Eu, seen in infrared spectra alone; and B2u, seen in neither.", "Only a few kinds of bond are examined in naming a mode's motion, so it may also stretch others.", "The lines are at their harmonic, transverse frequencies. Stability away from Γ wasn't calculated. Intensities are areas, averaged over directions and for a mole of the formula as it's written. A relative one has the largest as 100, and is null where symmetry forbids the line. Brackets give the direction of the field that is absorbed. Only the main shares of the kinetic energy are given.", "The remaining notes are on the crystal's structure and ground state.", "Without spin–orbit coupling, the gap in r²SCAN+rVV10 of a compound of Pb, Bi or Po can be far wider than the real one, as it is in PbTe and Bi₂Te₃."], "caution": "Some of these results are doubtful; see the notes after them.", "values": {"infrared_active_lines": 11, "strongest_line_cm-1": null}, "structure": {"cell": {"a": 5.357, "c": 29.175}, "sites": [["Ba", "2a", 0, 0, 0], ["Ba", "4e", 0, 0, 0.1987], ["Ba", "8g", 0, 0.5, 0.0937], ["Sn", "2b", 0, 0, 0.5], ["Bi", "4e", 0, 0, 0.3204], ["O", "4e", 0, 0, 0.0955]], "relaxed_in": "r²SCAN+rVV10", "starting_structure": "a calculated one from the Alexandria database"}, "ground_state": {"method": "r²SCAN+rVV10", "program": "dft", "energy_above_hull_meV_per_atom": 6, "magnetic_order": "none"}, "notes_on_the_results": {"notes": ["Those differ slightly, which adds to the error of any difference between the runs, and can by itself fail a check.", "In r²SCAN+rVV10 the gap is only 0.05 eV, under our limit of 0.1 eV, below which the response to a field may not be converged. So the spectrum's numbers are only as calculated, and none but the number of lines counts as a value.", "The Born charges, as means over directions and each element's atoms, are 2.75 for Ba, −5.04 for Sn, −3.96 for Bi and −3.13 for O. A line's dipole needn't follow from the mean Born charges, since their principal values run from 1.76 to 3.50 for Ba and from −5.84 to −3.44 for Sn.", "Spin–orbit coupling closes the gap in r²SCAN+rVV10, so these values, which leave it out, may be far off."]}, "run_times": {"this_property": ["r²SCAN+rVV10 finite-difference Γ-point phonons with their ground state, 2 runs (12 atoms): 1.8 min (100 k-points) and 6.3 min (400 k-points) on 16 vCPUs (Intel Xeon).", "r²SCAN DFPT permittivity and Born charges with their ground state (12 atoms, 100 k-points, 320-point k-mesh for the field's response in a reduced basis): 9.8 min on 16 vCPUs (Intel Xeon).", "r²SCAN DFPT permittivity and Born charges with their ground state (12 atoms, 400 k-points, 1,600-point k-mesh for the density and further k-points of its own for the field's response): 8.2 min on 16 vCPUs (Intel Xeon).", "Together these used 7.0 vCPU-hours."]}}